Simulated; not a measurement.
{"formula": "SrNiN", "space_group": "P4/mmm", "property": "plasma frequency and Fermi velocity", "method": {"name": "r²SCAN", "program": "The DFT code and BoltzTraP2 26.3.1", "known_error": "In our tests on 28 metals, its plasma frequencies missed the measured ones by 13% in the median and were mostly too high, most of all in the magnets Fe and FeSn, at 1.7 and 2.6 times the measured."}, "notes": ["BoltzTraP2 interpolated the bands from 1635 irreducible k-points. The sums over the Fermi surface are at 300 K, without spin–orbit coupling. The plasma frequency is Drude's, unscreened. All electrons are taken to have one mean free path λ, which isn't calculated. Correlations that make electrons heavier are left out.", "These are the figures of the magnetic order that is given, and can change much with that order."], "caution": "Some of these results are doubtful; see the notes after them.", "values": {"plasma_frequency_eV": 1.05, "rms_fermi_velocity_1e5_m_per_s": 2.66, "resistivity_times_mean_free_path_1e-16_ohm_m2": 137, "lowest_plasma_frequency_eV": 0.74, "highest_plasma_frequency_eV": 1.49, "resistivity_times_mean_free_path_along_best_axis_1e-16_ohm_m2": 69.9, "resistivity_times_mean_free_path_along_worst_axis_1e-16_ohm_m2": 265}, "structure": {"cell": {"a": 3.823, "c": 3.512}, "sites": [["Sr", "1a", 0, 0, 0], ["Ni", "1d", 0.5, 0.5, 0.5], ["N", "1c", 0.5, 0.5, 0]], "relaxed_in": "r²SCAN", "starting_structure": "a calculated one from the Alexandria database"}, "ground_state": {"method": "r²SCAN", "program": "dft", "energy_above_hull_meV_per_atom": null, "magnetic_order": "antiferromagnetic"}, "notes_on_the_results": {"notes": ["The plasma frequency is 0.74 eV in the ab plane and 1.49 along c, with a root mean square of 1.05. On their own k-mesh, these sums have 0.10 states per eV and atom at the Fermi level.", "The resistivity times λ is 265 × 10⁻¹⁶ Ω m² in the ab plane and 69.9 along c, with a harmonic mean of 137.", "In this method it has few carriers, whose number rests on a slight overlap of the bands, so these figures are only rough.", "The remaining notes are on the crystal's structure and ground state.", "Only some starts reach its moments, and DFT often gives such a metal moments that the real one lacks, so this one's may not be real.", "The ground state's bands, in r²SCAN, touch or overlap only slightly, and that functional can close a real gap.", "Along its straight Ni–N chains the spins run two up and two down, with 0.42 μB within each Ni atom's sphere.", "Its energy above the hull isn't given, since the listed energies of the other structures of this formula come from searches without this order's period of four Ni atoms."]}, "run_times": {"this_property": ["r²SCAN single point with band energies, 7 runs (12 atoms, 512 k-points, spin-polarised): from 47 s (bands at 46 k-points) to 5.8 min (bands at 320 k-points) on 4 vCPUs (Intel Xeon), summing to 18 min.", "r²SCAN single point with band energies, 4 runs (12 atoms, 512 k-points, spin-polarised): from 31 s to 98 s (both of those: bands at 545 k-points) on 16 vCPUs (Intel Xeon), summing to 4.0 min.", "BoltzTraP2, band interpolation and Boltzmann transport, 5 runs (12 atoms, 12 bands): from 5 s (264 irreducible k-points) to 21 s (1,635 irreducible k-points) on 4 vCPUs (AMD EPYC), summing to 46 s.", "Together these used 2.3 vCPU-hours."]}}